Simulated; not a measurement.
{"formula": "Ni5InSb", "space_group": "P4/mmm", "property": "plasma frequency and Fermi velocity", "method": {"name": "r²SCAN", "program": "The DFT code and BoltzTraP2 26.3.1", "known_error": "In our tests on 28 metals, its plasma frequencies missed the measured ones by 13% in the median and were mostly too high, most of all in the magnets Fe and FeSn, at 1.7 and 2.6 times the measured."}, "notes": ["BoltzTraP2 interpolated the bands from 3420 irreducible k-points. The sums over the Fermi surface are at 300 K, without spin–orbit coupling. The plasma frequency is Drude's, unscreened. All electrons are taken to have one mean free path λ, which isn't calculated. Correlations that make electrons heavier are left out."], "values": {"plasma_frequency_eV": 3.05, "rms_fermi_velocity_1e5_m_per_s": 4.39, "resistivity_times_mean_free_path_1e-16_ohm_m2": 25.9, "lowest_plasma_frequency_eV": 2.69, "highest_plasma_frequency_eV": 3.66, "resistivity_times_mean_free_path_along_best_axis_1e-16_ohm_m2": 19.4, "resistivity_times_mean_free_path_along_worst_axis_1e-16_ohm_m2": 31.0}, "structure": {"cell": {"a": 3.732, "c": 6.987}, "sites": [["Ni", "1a", 0, 0, 0], ["Ni", "4i", 0, 0.5, 0.2589], ["In", "1c", 0.5, 0.5, 0], ["Sb", "1b", 0, 0, 0.5]], "relaxed_in": "r²SCAN", "starting_structure": "a calculated one from the Open Quantum Materials Database"}, "ground_state": {"method": "r²SCAN", "program": "dft", "energy_above_hull_meV_per_atom": 94, "magnetic_order": "none"}, "notes_on_the_results": {"notes": ["The plasma frequency is 2.69 eV in the ab plane and 3.66 along c, with a root mean square of 3.05. On their own k-mesh, these sums have 0.26 states per eV and atom at the Fermi level.", "The resistivity times λ is 31.0 × 10⁻¹⁶ Ω m² in the ab plane and 19.4 along c, with a harmonic mean of 25.9."]}, "run_times": {"this_property": ["r²SCAN single point with band energies, 2 runs (7 atoms, 486 k-points): 14 s (bands at 90 k-points) and 18 s (bands at 196 k-points) on 4 vCPUs.", "r²SCAN single point with band energies, 9 runs (7 atoms, 486 k-points): from 10 s (bands at 320 k-points) to 19 s (bands at 495 k-points) on 16 vCPUs (AMD EPYC), summing to 2.0 min.", "BoltzTraP2, band interpolation and Boltzmann transport, 4 runs (7 atoms, 8 bands): from 4 s (90 irreducible k-points) to 13 s (1,274 irreducible k-points) on 4 vCPUs (AMD EPYC), summing to 31 s.", "BoltzTraP2, band interpolation and Boltzmann transport (7 atoms, 8 bands, 3,420 irreducible k-points): 2.2 min on 32 vCPUs (AMD EPYC).", "Together these used 1.8 vCPU-hours."]}}